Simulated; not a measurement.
{"formula": "Sc3ZrMn8", "space_group": "P1", "property": "Bader charges", "method": {"name": "r²SCAN, with Bader's analysis of the density", "program": "our DFT code", "known_error": "In our tests on over 100 crystals, our DFT code's and VASP's mean charges of an element differed by 0.01 e in the median, and by about 0.3 e at most, in perchlorates, where our DFT code's match a calculation with all the electrons."}, "notes": ["Sites are numbered by element in the order of the structure's list, and are given only where an element's atoms differ by 0.05 e or more.", "A Bader charge is not an oxidation state: in a salt it's usually smaller, and in an alloy it also counts how the atoms share the space.", "Our own script averages the atoms' charges, and gives any maximum of the density on a bond between two like atoms of a non-metal or metalloid to those atoms.", "Electrons between the atoms, as in an electride, count as an atom's unless the density has a maximum there.", "The remaining notes are on the crystal's structure and ground state.", "r²SCAN can give a metal moments that are too large, or that the real one lacks, and can choose the wrong order.", "r²SCAN's large moments on Mn made several metals' volumes over 5% too large in our tests."], "caution": "The crystal's structure or ground state is in some doubt; see the notes after the results.", "structure": {"cell": {"a": 5.178, "b": 5.234, "c": 8.988, "alpha": 74.05, "beta": 73.36, "gamma": 60.36}, "sites": [["Sc", "1a", 0, 0, 0], ["Sc", "1a", 0.1514, 0.1295, 0.6229], ["Sc", "1a", 0.624, 0.6284, 0.1245], ["Zr", "1a", 0.5295, 0.501, 0.4953], ["Mn", "1a", 0.074, 0.5658, 0.3123], ["Mn", "1a", 0.0779, 0.0643, 0.3126], ["Mn", "1a", 0.078, 0.5643, 0.809], ["Mn", "1a", 0.3021, 0.3146, 0.0606], ["Mn", "1a", 0.5745, 0.0666, 0.3129], ["Mn", "1a", 0.5761, 0.0652, 0.8098], ["Mn", "1a", 0.5771, 0.5646, 0.8096], ["Mn", "1a", 0.8431, 0.8169, 0.5616]], "relaxed_in": "r²SCAN", "starting_structure": "a calculated one from the Alexandria database"}, "values": {"mean_charges_e": {"Sc": 1.43, "Zr": 1.13, "Mn": -0.68}, "charges_of_unlike_sites_e": {"Mn1": -0.69, "Mn2": -0.68, "Mn3": -0.67, "Mn4": -0.71, "Mn5": -0.68, "Mn6": -0.67, "Mn7": -0.69, "Mn8": -0.61}, "mean_basin_volumes_Å3": {"Sc": 12.0, "Zr": 16.9, "Mn": 18.4}}, "ground_state": {"method": "r²SCAN", "program": "our DFT code", "energy_above_hull_meV_per_atom": 24, "magnetic_order": "ferrimagnetic", "kind_of_order_is_decided_in_this_method": false}, "notes_on_the_results": {"notes": ["The remaining notes are on the crystal's structure and ground state.", "The crystal's relaxation began in space group R3m with 12 atoms in the primitive cell, and didn't keep that symmetry.", "The magnetic order is undecided, since the lowest states are too close to rank with confidence."]}, "run_times": {"this_property": ["Our DFT code, r²SCAN single point with Bader charges (12 atoms, 500 k-points, spin-polarised): 3.4 min on 16 vCPUs (AMD EPYC)."]}}